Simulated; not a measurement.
{"formula": "Ca2FePdO6", "space_group": "C2/m", "property": "electric field gradients and quadrupole couplings", "method": {"name": "r²SCAN+U (U = 2.5 eV on Fe)", "program": "dft", "known_error": "In our tests on 74 crystals, none a known magnet or with a U, 83 quadrupole couplings lay typically 10% from the measured ones, but small ones can be far off, and in four salts with nearly degenerate d orbitals Fe's Mössbauer splittings were mostly 1.6 to 3 times too large."}, "notes": ["The gradients are for atoms at rest. Vzz is the tensor's principal value of largest size. A coupling is the size of eQVzz/h, for the isotope's tabulated quadrupole moment Q (Stone, IAEA, INDC(NDS)-0833, 2021). A site's number counts its element's sites in the structure's order.", "The gradients are those of the magnetic state, whose order, uneven filling of the orbitals or slight distortion can give a site a gradient or an asymmetry that the structure's symmetry forbids. Where it makes a site's atoms differ, the largest is given. An NQR line leaves out the hyperfine field of that order, which would split it.", "The remaining notes are on the crystal's structure and ground state.", "r²SCAN+U can choose the wrong magnetic order, or give one to a crystal that really has none."], "caution": "Some of these results are doubtful; see the notes after them.", "values": {"sites": {"Ca": {"Vzz_1e21_V_per_m2": -2.74, "asymmetry": 0.48, "isotope": "43Ca", "quadrupole_coupling_size_MHz": 2.7, "highest_NQR_line_MHz": 0.566}, "Fe": {"Vzz_1e21_V_per_m2": -1.1, "asymmetry": 0.37}, "Pd": {"Vzz_1e21_V_per_m2": null}, "O1": {"Vzz_1e21_V_per_m2": 12.9, "asymmetry": 0.05, "Vzz_axis": "towards a neighbouring Pd", "isotope": "17O", "quadrupole_coupling_size_MHz": 7.98, "highest_NQR_line_MHz": 2.39}, "O2": {"Vzz_1e21_V_per_m2": 13.6, "asymmetry": 0.37, "Vzz_axis": "towards a neighbouring Pd", "isotope": "17O", "quadrupole_coupling_size_MHz": 8.43, "highest_NQR_line_MHz": 2.47}}}, "structure": {"cell": {"a": 9.361, "b": 5.372, "c": 5.467, "beta": 125.19}, "sites": [["Ca", "4i", 0.2508, 0, 0.7645], ["Fe", "2a", 0, 0, 0], ["Pd", "2d", 0, 0.5, 0.5], ["O", "4i", 0.247, 0, 0.3417], ["O", "8j", 0.0557, 0.2478, 0.8105]], "relaxed_in": "r²SCAN+U (U = 2.5 eV on Fe)", "starting_structure": "a calculated one from the Alexandria database"}, "ground_state": {"method": "r²SCAN+U", "program": "dft", "energy_above_hull_meV_per_atom": 63, "magnetic_order": "antiferromagnetic", "kind_of_order_is_decided_in_this_method": false}, "notes_on_the_results": {"notes": ["In 10²¹ V/m², Vzz comes out as +2.68 (asymmetry 0.79) at Pd. That isn't given as a value, since it's what is left of large parts that cancel, on which our codes have disagreed.", "By Löwdin's projections, O1's p orbital along the axis of Vzz holds 1.46 electrons, and the two across it 1.76 each on average; O2's p orbital along the axis of Vzz holds 1.45 electrons, and the two across it 1.76 each on average. These counts move charge from anions to cations, so they compare only between sites with like neighbours, and to about 0.03 electron. In our tests such counts followed large changes of a gradient, but not always those of about 10%.", "At Ca and Fe, a coarser mesh of k-points may change the gradient by up to a quarter, or by 0.04 × 10²¹ V/m² where it is small.", "The remaining notes are on the crystal's structure and ground state.", "The crystal's relaxation began in space group R-3 with 10 atoms in the primitive cell, and didn't keep that symmetry.", "Another structure of this formula, one from Alexandria in space group P2_1/c, lies 20 meV per atom below the crystal.", "The magnetic order is undecided, since the states that were compared may fill their orbitals differently.", "Against the structure on which the magnetic orders were first compared, the lowest one's relaxation strains the crystal by up to 2.7% and shifts atoms by up to 0.34 Å.", "The electrons with a U may settle in several states, and this is the lowest that a search found in this cell.", "The crystal comes out as a metal with its U, which suits insulators: a U favours moments, and an order of charges or orbitals that would open a gap can be missed."]}, "run_times": {"this_property": ["r²SCAN+U single point with electric field gradients, 2 runs (20 atoms, spin-polarised): 78 s (450 k-points) and 2.2 min (864 k-points) on 16 vCPUs (AMD EPYC).", "r²SCAN+U single point (20 atoms, 500 k-points, spin-polarised): 1.9 min on 16 vCPUs (AMD EPYC).", "Together these used 87 vCPU-minutes."]}}